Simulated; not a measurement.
{"material": "amorphous C₈₀Si₂₀ at 2.629 g/cm³", "nominal_atomic_percent": {"C": 80.0, "Si": 20.0}, "how_its_cells_were_made": "Learned potentials (NEPs) cooled 6 melts of about 100 atoms (starting temperature 4300 to 4700 K) at 37 to 160 K/ps, at the stated density. Of several coolings of each, the amorphous one of lowest energy was annealed by the learned potential PET-MAD. The amorphous ones were 5 from NEP89. VASP, in r²SCAN+rVV10 without spin, then relaxed each glass's atoms at 0 K. Springs hindered gas molecules from forming while it was hot. The density is an input. So fast a quench leaves far more dangling bonds than a real film has, and the composition may really crystallise or unmix.", "remarks": ["Some of these results are doubtful; see the notes after them."], "cell": "Number 4 of 5. One cell's values scatter about the glass's.", "atoms_in_the_cell": {"C": 80, "Si": 20}, "structure": {"method": "A learned potential's quench, last relaxed in r²SCAN+rVV10 by our DFT code.", "cubic_cell_side_angstrom": 9.871, "positions_angstrom": {"C": [[0.64, 6.07, 8.34], [8.04, 6.67, 3.77], [8.22, 1.23, 4.38], [6.29, 3.33, 3.12], [5.1, 5.75, 7.94], [2.27, 6.54, 6.58], [2.0, 5.27, 4.48], [2.02, 7.44, 1.79], [6.64, 1.93, 0.67], [1.26, 6.59, 0.82], [0.78, 0.49, 2.74], [2.85, 7.55, 7.42], [9.01, 4.63, 6.29], [1.74, 3.81, 4.15], [7.44, 6.98, 5.16], [4.07, 9.54, 9.05], [3.62, 4.8, 0.63], [2.16, 1.56, 5.23], [3.64, 3.31, 5.57], [4.21, 8.84, 1.9], [3.14, 8.28, 1.18], [9.29, 8.55, 5.3], [7.96, 3.89, 9.74], [2.53, 2.92, 4.88], [0.57, 5.72, 4.61], [2.82, 5.63, 5.65], [3.88, 3.62, 8.33], [8.45, 3.84, 5.19], [6.86, 7.16, 7.92], [7.6, 3.53, 2.41], [5.15, 0.15, 9.79], [8.39, 8.52, 9.82], [9.41, 5.27, 8.65], [7.83, 3.65, 8.31], [3.14, 8.58, 9.65], [8.71, 4.53, 7.66], [3.54, 3.66, 9.67], [0.16, 5.51, 5.99], [6.06, 1.28, 9.47], [4.68, 2.37, 5.85], [5.58, 2.16, 2.8], [6.29, 6.37, 5.68], [1.05, 8.25, 2.7], [3.41, 0.52, 8.02], [4.67, 5.73, 0.56], [4.27, 2.52, 2.37], [1.75, 9.49, 3.22], [3.06, 9.55, 3.89], [5.58, 9.27, 3.96], [9.3, 9.34, 0.73], [5.44, 6.08, 9.33], [0.96, 6.1, 6.97], [0.9, 1.39, 5.69], [5.19, 9.59, 1.23], [5.99, 6.48, 7.08], [7.08, 2.73, 7.57], [9.74, 9.25, 2.18], [8.96, 4.88, 0.05], [3.04, 4.63, 2.01], [8.5, 8.76, 8.38], [6.78, 8.99, 3.21], [5.31, 4.48, 3.2], [2.45, 7.64, 8.75], [7.02, 1.12, 5.28], [4.1, 3.85, 2.66], [4.56, 1.05, 5.31], [6.18, 1.64, 8.1], [4.24, 9.04, 3.36], [1.46, 6.74, 9.32], [9.15, 0.12, 7.9], [3.92, 4.7, 6.02], [4.28, 4.73, 7.51], [7.36, 3.16, 0.88], [6.59, 6.97, 9.32], [3.21, 0.48, 5.12], [0.36, 1.88, 2.79], [8.19, 7.86, 5.99], [7.42, 7.57, 0.44], [7.89, 7.94, 7.4], [5.72, 0.41, 4.95]], "Si": [[9.86, 7.31, 4.01], [7.02, 7.39, 2.32], [7.58, 0.96, 7.07], [9.83, 0.87, 9.5], [0.43, 9.66, 6.41], [2.22, 0.67, 9.5], [4.42, 2.01, 7.61], [2.92, 6.18, 2.97], [5.15, 6.15, 2.32], [8.48, 9.42, 3.77], [0.12, 5.23, 1.47], [6.46, 0.71, 2.09], [8.43, 1.9, 2.64], [5.52, 4.89, 5.01], [1.44, 3.4, 2.31], [6.72, 3.03, 5.67], [3.05, 2.27, 0.99], [2.7, 9.28, 6.73], [9.65, 2.43, 4.71], [8.73, 4.9, 3.53]]}}, "density": {"method": "It's an input.", "g_per_cm3": 2.63}, "pressure": {"method": "The static pressure at that density, in r²SCAN+rVV10 by our DFT code.", "known_error": "It was within 1.5 GPa of VASP's in 19 films. It depends on the quench, and isn't a prediction of a deposited film's stress.", "gpa": 5.5}, "thermal_conductivity": {"method": "Calculated by the harmonic theory of Allen and Feldman, in r²SCAN+rVV10 without spin, by our plane-wave PAW DFT code. That relaxed the cell's atoms again at its volume, to 0.003 eV/Å, and found its force constants by perturbation theory, at 500 eV and the k-point (¼, ¼, ¼). They were interpolated to 4×4×4 wavevectors. The long-ranged forces of the Born charges are left out in this cell, where the filled and empty levels at that k-point, which may be a defect's, lie within 0.5 eV, and the levels there are smeared by 0.05 eV. A mode's diffusivity sums its couplings to the others by the heat flux, and we gave that sum's delta function a Gaussian's standard deviation of 2.2 meV, which is four spacings of the lower half of the modes. The modes have Bose–Einstein statistics, and the structure is frozen at every temperature. Anharmonicity, the long free paths of sound waves, any electrons' heat and a film's interfaces are left out.", "known_error": "It failed its check, and can read far too low. For 17 films of silicon nitride, silicon and carbon at room temperature, it gave a median 0.7 of the measured value, and 0.4 to 1.0 for eight in ten. It told them apart no better than one constant does. Hydrogenated silicon came out at a third of the measured value, and a bulk diamond-like carbon at under a tenth. Three carbon films read 0.8 to 1.5 at room temperature, and 0.4 to 0.9 at 100 K.", "cautions": ["Some of these results are doubtful; see the notes after them."], "at_300_k_w_per_m_k": 1.29, "along_x_y_and_z_at_300_k_w_per_m_k": [1.32, 1.19, 1.37], "by_temperature_w_per_m_k": {"100 K": 0.438, "150 K": 0.726, "200 K": 0.964, "250 K": 1.15, "300 K": 1.29, "400 K": 1.49, "500 K": 1.62, "600 K": 1.7}, "notes_on_the_results": {"cautions": ["In this cell, halving or doubling the Gaussian changes the value at 100 K by 14%."]}}, "notes_on_the_results": {"remarks": ["1 of the 6 melts ended with crystallites or stacked layers, and is left out."]}, "run_times": ["r²SCAN+rVV10 relaxation, perturbation theory and Allen–Feldman sums in our DFT code (100 atoms): 348 s on 16 vCPUs (AMD EPYC)."]}